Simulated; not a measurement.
{"series": "Core levels after adsorption of the chlorosilanes on bare MgO(100)", "what_changes": "the number of Cl", "about": "These values are gathered from the members' own records, and the series may have further members that aren't given here. A pair of members is compared in the methods that have both. The methods disagree on it if two put it in opposite orders, each by more than any stated margin, and it's otherwise too close to tell if one is within that margin. Signs are counted likewise. A percentage is null where the mean size is within the margin. Agreement between methods doesn't show that they're right.", "quantities": [{"quantity": "Si 2p3/2 binding energy from the clean face's vacuum level, in eV", "methods_and_checks": ["Plane-wave PAW DFT in VASP 6.6.1, as the difference of total energies with and without a core hole, corrected on a surface for the hole's periodic images. Each functional takes the same structure, which r²SCAN+rVV10 in our DFT code relaxed, mostly from a learned potential's proposal. Each element's binding energies are tied to one measured line, so the functionals' agreement on their size shows little, and it's their changes between members that test them. The runs have a frozen core, and on our test molecules r²SCAN's 2p shifts of Al, Si, P and S were on average 6 to 7% larger than all-electron PySCF's, by up to 0.6 eV, and some metals' were off by as large a share or more. A small shift whose initial- and final-state parts nearly cancel can be off by a larger one. A member with unlike atoms of an element gives the sort that its note names. Unless the quantity names an element, that atom can be of another element from one member to the next, as the one that binds comes first. Outside metals each face has its own zero, its vacuum level, so a change of binding energy between faces includes that of their potentials, and spectra wouldn't show it as it stands. Members can differ in their site and coverage, and their own records have the known errors."], "members": [{"member": "SiH2Cl2", "note": "2p3/2 of Si in SiH2Cl2, bonded to 2 H and 2 Cl, and to O of the surface; its sort is unchecked against measurements", "r²SCAN": 106.31, "HSE06": 106.34, "PBEsol": 106.18}, {"member": "SiHCl3", "note": "2p3/2 of Si in SiHCl3, bonded to H and 3 Cl, and to O of the surface; its sort is unchecked against measurements", "r²SCAN": 107.13, "HSE06": 107.17, "PBEsol": 106.96}, {"member": "SiCl4", "note": "2p3/2 of Si in SiCl4, bonded to 4 Cl, and to O of the surface; its sort is unchecked against measurements", "r²SCAN": 107.97, "HSE06": 108.05, "PBEsol": 107.73}], "agreement": {"margin": 0.1, "all methods": {"on_each_member's_sign": {"agree": 3, "disagree": 0}, "on_each_pair's_order": {"agree": 3, "disagree": 0}}, "HSE06 against r²SCAN": {"on_each_member's_sign": {"agree": 3, "disagree": 0}, "on_each_pair's_order": {"agree": 3, "disagree": 0}, "mean_difference": 0.05, "mean_absolute_difference_as_percent_of_the_mean_size": 0.0, "mean_absolute_difference_in_changes_between_members_as_percent_of_their_mean_size": 3.0}, "PBEsol against r²SCAN": {"on_each_member's_sign": {"agree": 3, "disagree": 0}, "on_each_pair's_order": {"agree": 3, "disagree": 0}, "mean_difference": -0.18, "mean_absolute_difference_as_percent_of_the_mean_size": 0.2, "mean_absolute_difference_in_changes_between_members_as_percent_of_their_mean_size": 6.6}}}, {"quantity": "shift of the named atom's line from the free molecule's, in eV", "methods_and_checks": ["Plane-wave PAW DFT in VASP 6.6.1, as the difference of total energies with and without a core hole, corrected on a surface for the hole's periodic images. Each functional takes the same structure, which r²SCAN+rVV10 in our DFT code relaxed, mostly from a learned potential's proposal. Each element's binding energies are tied to one measured line, so the functionals' agreement on their size shows little, and it's their changes between members that test them. The runs have a frozen core, and on our test molecules r²SCAN's 2p shifts of Al, Si, P and S were on average 6 to 7% larger than all-electron PySCF's, by up to 0.6 eV, and some metals' were off by as large a share or more. A small shift whose initial- and final-state parts nearly cancel can be off by a larger one. A member with unlike atoms of an element gives the sort that its note names. Unless the quantity names an element, that atom can be of another element from one member to the next, as the one that binds comes first. Outside metals each face has its own zero, its vacuum level, so a change of binding energy between faces includes that of their potentials, and spectra wouldn't show it as it stands. Members can differ in their site and coverage, and their own records have the known errors."], "members": [{"member": "SiH2Cl2", "note": "2p3/2 of Si in SiH2Cl2, bonded to 2 H and 2 Cl, and to O of the surface; counted from free SiH2Cl2's Si bonded to 2 H and 2 Cl; its sort is unchecked against measurements", "r²SCAN": -2.54, "HSE06": -2.55, "PBEsol": -2.56}, {"member": "SiHCl3", "note": "2p3/2 of Si in SiHCl3, bonded to H and 3 Cl, and to O of the surface; counted from free SiHCl3's Si bonded to H and 3 Cl; its sort is unchecked against measurements", "r²SCAN": -2.41, "HSE06": -2.43, "PBEsol": -2.43}, {"member": "SiCl4", "note": "2p3/2 of Si in SiCl4, bonded to 4 Cl, and to O of the surface; counted from free SiCl4's Si bonded to 4 Cl; its sort is unchecked against measurements", "r²SCAN": -2.23, "HSE06": -2.23, "PBEsol": -2.26}], "agreement": {"margin": 0.1, "all methods": {"on_each_member's_sign": {"agree": 3, "disagree": 0}, "on_each_pair's_order": {"agree": 3, "disagree": 0}}, "HSE06 against r²SCAN": {"on_each_member's_sign": {"agree": 3, "disagree": 0}, "on_each_pair's_order": {"agree": 3, "disagree": 0}, "mean_difference": -0.01, "mean_absolute_difference_as_percent_of_the_mean_size": 0.4, "mean_absolute_difference_in_changes_between_members_as_percent_of_their_mean_size": 6.5}, "PBEsol against r²SCAN": {"on_each_member's_sign": {"agree": 3, "disagree": 0}, "on_each_pair's_order": {"agree": 3, "disagree": 0}, "mean_difference": -0.0233, "mean_absolute_difference_as_percent_of_the_mean_size": 1.0, "mean_absolute_difference_in_changes_between_members_as_percent_of_their_mean_size": 3.2}}}, {"quantity": "Cl 2p3/2 binding energy from the clean face's vacuum level, in eV", "methods_and_checks": ["Plane-wave PAW DFT in VASP 6.6.1, as the difference of total energies with and without a core hole, corrected on a surface for the hole's periodic images. Each functional takes the same structure, which r²SCAN+rVV10 in our DFT code relaxed, mostly from a learned potential's proposal. Each element's binding energies are tied to one measured line, so the functionals' agreement on their size shows little, and it's their changes between members that test them. The runs have a frozen core, and on our test molecules r²SCAN's 2p shifts of Al, Si, P and S were on average 6 to 7% larger than all-electron PySCF's, by up to 0.6 eV, and some metals' were off by as large a share or more. A small shift whose initial- and final-state parts nearly cancel can be off by a larger one. A member with unlike atoms of an element gives the sort that its note names. Unless the quantity names an element, that atom can be of another element from one member to the next, as the one that binds comes first. Outside metals each face has its own zero, its vacuum level, so a change of binding energy between faces includes that of their potentials, and spectra wouldn't show it as it stands. Members can differ in their site and coverage, and their own records have the known errors."], "members": [{"member": "SiH2Cl2", "note": "2p3/2 of Cl in SiH2Cl2, bonded to Si, and to Mg of the surface; its sort is unchecked against measurements", "r²SCAN": 203.02, "HSE06": 202.94, "PBEsol": 203.06}, {"member": "SiHCl3", "note": "2p3/2 of Cl in SiHCl3, bonded to Si, and to Mg of the surface; the mean of 2 at 203.19 and 1 at 204.21 in r²SCAN; its sort is unchecked against measurements", "r²SCAN": 203.53, "HSE06": 203.46, "PBEsol": 203.55}, {"member": "SiCl4", "note": "2p3/2 of Cl in SiCl4, bonded to Si, and to Mg of the surface; its sort is unchecked against measurements", "r²SCAN": 203.88, "HSE06": 203.83, "PBEsol": 203.89}], "agreement": {"margin": 0.1, "all methods": {"on_each_member's_sign": {"agree": 3, "disagree": 0}, "on_each_pair's_order": {"agree": 3, "disagree": 0}}, "HSE06 against r²SCAN": {"on_each_member's_sign": {"agree": 3, "disagree": 0}, "on_each_pair's_order": {"agree": 3, "disagree": 0}, "mean_difference": -0.0667, "mean_absolute_difference_as_percent_of_the_mean_size": 0.0, "mean_absolute_difference_in_changes_between_members_as_percent_of_their_mean_size": 3.5}, "PBEsol against r²SCAN": {"on_each_member's_sign": {"agree": 3, "disagree": 0}, "on_each_pair's_order": {"agree": 3, "disagree": 0}, "mean_difference": 0.0233, "mean_absolute_difference_as_percent_of_the_mean_size": 0.0, "mean_absolute_difference_in_changes_between_members_as_percent_of_their_mean_size": 3.5}}}, {"quantity": "shift from the substrate's own line, of a surface atom that the species has changed, in eV", "methods_and_checks": ["Plane-wave PAW DFT in VASP 6.6.1, as the difference of total energies with and without a core hole, corrected on a surface for the hole's periodic images. Each functional takes the same structure, which r²SCAN+rVV10 in our DFT code relaxed, mostly from a learned potential's proposal. Each element's binding energies are tied to one measured line, so the functionals' agreement on their size shows little, and it's their changes between members that test them. The runs have a frozen core, and on our test molecules r²SCAN's 2p shifts of Al, Si, P and S were on average 6 to 7% larger than all-electron PySCF's, by up to 0.6 eV, and some metals' were off by as large a share or more. A small shift whose initial- and final-state parts nearly cancel can be off by a larger one. A member with unlike atoms of an element gives the sort that its note names. Unless the quantity names an element, that atom can be of another element from one member to the next, as the one that binds comes first. Outside metals each face has its own zero, its vacuum level, so a change of binding energy between faces includes that of their potentials, and spectra wouldn't show it as it stands. Members can differ in their site and coverage, and their own records have the known errors."], "members": [{"member": "SiH2Cl2", "note": "2p3/2 of surface Mg bonded to 5 O, and to Cl of the species; its sort is unchecked against measurements", "r²SCAN": 0.73, "HSE06": 0.76, "PBEsol": 0.7}, {"member": "SiHCl3", "note": "2p3/2 of surface Mg bonded to 5 O, and to Cl of the species; its sort is unchecked against measurements", "r²SCAN": 0.76, "HSE06": 0.79, "PBEsol": 0.73}, {"member": "SiCl4", "note": "2p3/2 of surface Mg bonded to 5 O, and to Cl of the species; its sort is unchecked against measurements", "r²SCAN": 0.88, "HSE06": 0.91, "PBEsol": 0.85}], "agreement": {"margin": 0.1, "all methods": {"on_each_member's_sign": {"agree": 3, "disagree": 0}, "on_each_pair's_order": {"agree": 2, "disagree": 0, "too_close_to_tell": 1}}, "HSE06 against r²SCAN": {"on_each_member's_sign": {"agree": 3, "disagree": 0}, "on_each_pair's_order": {"agree": 2, "disagree": 0, "too_close_to_tell": 1}, "mean_difference": 0.03, "mean_absolute_difference_as_percent_of_the_mean_size": 3.8, "mean_absolute_difference_in_changes_between_members_as_percent_of_their_mean_size": 0.0}, "PBEsol against r²SCAN": {"on_each_member's_sign": {"agree": 3, "disagree": 0}, "on_each_pair's_order": {"agree": 2, "disagree": 0, "too_close_to_tell": 1}, "mean_difference": -0.03, "mean_absolute_difference_as_percent_of_the_mean_size": 3.8, "mean_absolute_difference_in_changes_between_members_as_percent_of_their_mean_size": 0.0}}}]}